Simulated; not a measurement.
{"formula": "Sc2HfZn5", "space_group": "I4/mmm", "property": "orbital make-up of the electronic states", "method": {"name": "r²SCAN, with Löwdin's projections of the states", "program": "our DFT code", "known_error": "In our tests on 61 crystals, our DFT code and VASP agreed within 0.05 eV on a centre and 1 point on a share nine times in ten, but another choice of orbitals often changes a share by 10 to 60% of itself, and typically moves a centre by 0.1 eV, or by 0.3 for an early metal's d and 0.7 for a metal's p."}, "notes": ["Our DFT code projects the states on free atoms' orbitals, made orthogonal by Löwdin's method, and our own script averages over energy, so counts and shares are approximate.", "A shell's centre is the mean energy of the middle 80% of its filled states, over all its element's atoms, and its marks are the means around their 10% and 90% points. Its count includes its share of the bonds, so a formally empty shell has one too.", "In our tests against measurement (in arXiv:1505.05245 and arXiv:2007.11150), r²SCAN put the d states of Zn and Cd 1.6 to 3.2 eV too high.", "Energies are from the Fermi level, and states are counted down to −17 eV. A shell may have gaps between its marks, so its centre is a mean and needn't be a level. Weight in a distant band can pull a mark far out, and the centre too.", "Densities of states are of both spins, and are converged to about 5%, except beside narrow peaks and in dips. Those at the Fermi level are averaged over about 0.1 eV, so beside a steep edge they take in its tail.", "The rest of the states lies in shells that aren't named, such as most elements' outer s, or in no orbital, as between the atoms. Most metals' empty p shells aren't projected on, so their neighbours' counts and shares take in part of that weight.", "The d shell of Sc is wide enough to take in part of the neighbours' states, so its weight in the filled states and at the Fermi level can be too high.", "These states are calculated without spin–orbit coupling, which would split Hf 5d."], "caution": "The crystal's structure or ground state is in some doubt; see the notes after the results.", "structure": {"cell": {"a": 4.512, "c": 13.309}, "sites": [["Sc", "4e", 0, 0, 0.2586], ["Hf", "2a", 0, 0, 0], ["Zn", "2b", 0, 0, 0.5], ["Zn", "8g", 0, 0.5, 0.1172]], "relaxed_in": "r²SCAN", "starting_structure": "a calculated one from the Alexandria database"}, "values": {"filled_shells": {"Sc 3d": {"electrons_per_atom": 2.2, "centre_eV": -1.75, "lower_mark_eV": -5.0, "upper_mark_eV": -0.2}, "Hf 5d": {"electrons_per_atom": 4.0, "centre_eV": -2.42, "lower_mark_eV": -6.3, "upper_mark_eV": -0.7}, "Zn 3d": {"electrons_per_atom": 9.9, "centre_eV": -7.66, "lower_mark_eV": -8.0, "upper_mark_eV": -7.3}}, "states_at_the_fermi_level_per_eV_per_atom": 0.44, "mean_states_per_eV_per_atom_in_ranges_from_the_fermi_level": {"−1.5 to 0 eV": 0.47, "−0.3 to 0 eV": 0.4, "0 to 0.3 eV": 0.44, "0 to 1.5 eV": 0.57}, "shares_at_the_fermi_level_percent": {"Sc 3d": 63, "Hf 5d": 15, "Zn 3d": 2, "the rest": 20}, "states_at_the_fermi_level_per_eV_per_atom_of_its_element": {"Sc 3d": 1.11, "Hf 5d": 0.55, "Zn 3d": 0.012}}, "ground_state": {"method": "r²SCAN", "program": "our DFT code", "energy_above_hull_meV_per_atom": 78, "magnetic_order": "ferromagnetic", "kind_of_order_is_decided_in_this_method": false}, "notes_on_the_results": {"notes": ["Within 1.5 eV of the Fermi level the density of states, per eV and atom and averaged over about 0.1 eV, is highest (1.07) at the upper end of that range. Within 1.5 eV of the Fermi level it is lowest (0.23) at −0.40 eV.", "The remaining notes are on the crystal's structure and ground state.", "The magnetic order is undecided, since a rougher run with opposed spins, which are slight within the atomic spheres, ended near or below parallel spins and wasn't followed up. DFT often gives a metal weak moments that the real one lacks, so this one's may not be real."]}, "run_times": {"this_property": ["Our DFT code, r²SCAN single point with density of states (8 atoms, 8×8×8 k-mesh, 15×15×15 k-mesh for the density of states, spin-polarised): 39 s on 16 vCPUs (AMD EPYC)."]}}